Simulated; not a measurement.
{"formula": "EuMnO3", "space_group": "Pnma", "property": "the elastic constants, and the bulk, shear and Young's moduli", "method": {"name": "small strains, starting from the crystal as relaxed in revPBE", "program": "our DFT code", "run_in": "revPBE", "as_run": ["Our DFT code strained the relaxed crystal, in revPBE."], "in_general": "The cell is strained slightly along each independent direction, its atoms are relaxed, and the elastic constants are read from the stresses, in the ground state's own method and magnetic order. The moduli are Hill's means for a dense polycrystal at 0 K. They say how a perfect crystal gives at first, and nothing of when it yields or breaks. Our DFT code, VASP or ABINIT gives the forces and stresses, and our own scripts fit the constants to them. Outside our DFT code they also relax the atoms, and they correct VASP's stress for its cutoff.", "caveats": ["The ground state's runs didn't search the filling of the open d or f shell, so a state of lower energy, perhaps with a gap, may have been missed."]}, "notes": ["Our DFT code strained the relaxed crystal, in revPBE."], "caution": "Some of these results are doubtful; see the notes after them.", "values": {"bulk_modulus_in_GPa": null, "shear_modulus_in_GPa": null, "Young's_modulus_in_GPa": null}, "structure": {"cell": {"a": 5.514, "b": 7.745, "c": 5.461}, "sites": [["Eu", "4c", 0.0385, 0.25, 0.4933], ["Mn", "4a", 0, 0, 0], ["O", "4c", 0.4869, 0.25, 0.5671], ["O", "8d", 0.2131, 0.5352, 0.7134]], "relaxed_in": "revPBE", "starting_structure": "a measured one from the Crystallography Open Database"}, "notes_on_the_results": {"notes": ["Stiffness: no reliable result. The energy jumps in a strained cell, as it does where the electrons end in another state, so the stresses give no reliable elastic constants.", "A linear fit to the stresses all the same gives, in GPa, C₁₁ = 209, C₁₂ = 94.7, C₁₃ = 98.2, C₂₂ = 276, C₂₃ = 118, C₃₃ = 245, C₄₄ = 83.7, C₅₅ = 46.7, C₆₆ = 90.7 (atoms relaxed under strains of about 2%, x along a and y in the plane of a and b). Hill's mean of those gives a bulk modulus of 149 GPa and a shear modulus of 70.1 GPa. These numbers may be far off, and don't count as results."]}, "run_times": {"this_calculation": ["Our DFT code, revPBE relaxation in a fixed cell for the elastic constants, 7 runs (20 atoms, 968 k-points, spin-polarised): from 7.3 min (6 steps) to 55 min (12 steps) on 16 vCPUs, summing to 2.0 h."]}}